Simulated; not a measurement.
{"formula": "BiOF", "space_group": "R-3m", "property": "refractive index and optical absorption", "method": {"name": "r²SCAN with spin–orbit coupling, by independent particles, with the shift that would give HSE06's gap without the coupling, and without excitons, local fields or phonons", "program": "dft", "known_error": "In our tests it missed 15 measured gaps of compounds of Tl, Pb or Bi by 0.4 eV on average, mostly too low, and eight refractive indices were 4% too high."}, "notes": ["Each transition is smeared by 0.1 eV, which limits how well an onset is placed.", "The remaining notes are on the crystal's structure and ground state.", "With spin–orbit coupling a gap in r²SCAN is usually too narrow, so it needn't be nearer the real one than the gap without."], "caution": "The crystal's structure or ground state is in some doubt; see the notes after the results.", "values": {"refractive_index_at_long_wavelengths": 2.15, "electronic_permittivity": 4.64, "refractive_index_at_589_nm": 2.23, "refractive_index_at_589_nm_by_polarisation": {"across c": 2.25, "along c": 2.18}, "birefringence_at_long_wavelengths": 0.058, "birefringence_at_589_nm": 0.072, "abbe_number": 21, "onset_of_direct_absorption_at_1_per_μm_eV": 4.27, "onset_above_band_gap_eV": 0.37, "onset_of_direct_absorption_at_10_per_μm_eV": 4.72, "direct_absorption_at_589_nm_per_μm": 0, "efficiency_of_an_ideal_solar_cell_0.5_μm_thick_by_direct_absorption_percent": 0.0}, "measured": ["Measured on BiOF (zavaritskite, P4/nmm): refractive index 2.213 (at 589 nm).", "Measured on BiOF (zavaritskite, P4/nmm): refractive index 2.213 (at 589 nm, in the basal plane)."], "structure": {"cell": {"a": 3.985, "c": 20.259}, "sites": [["Bi", "6c", 0, 0, 0.2386], ["O", "6c", 0, 0, 0.1287], ["F", "6c", 0, 0, 0.3798]], "relaxed_in": "r²SCAN", "starting_structure": "a calculated one from the Open Quantum Materials Database"}, "ground_state": {"method": "r²SCAN", "program": "dft", "energy_above_hull_meV_per_atom": 32, "magnetic_order": "none"}, "notes_on_the_results": {"notes": ["Every transition is moved up by 0.75 eV, which without the coupling would make the least direct gap 4.43 eV, as in HSE06. The coupling narrows r²SCAN's least direct gap by 0.35 eV, to 3.34 eV, which the shift makes 4.09 eV. It narrows r²SCAN's band gap by 0.37 eV, and the same change turns the 4.27 eV in HSE06 into 3.90 eV.", "The polarisations' onsets lie close together: their spread, from where one reaches 1 per μm to where all do, is 0.02 eV.", "Up to 11 eV, the mean ε₂, smoothed by 0.1 eV, has peaks of 8.3 at 5.4 eV, 5.7 at 6.7 eV, 7.0 at 8.5 eV and 4.9 at 9.6 eV.", "Without the coupling, by the same functional and shift, absorption would reach 1 per μm at 4.84 eV, which is 0.57 eV above its band gap of 4.27 eV; the spread between polarisations would be 0.15 eV; the index at 589 nm would be 2.15; the Abbe number would be 27.0; a film's efficiency would be 0.0%.", "The remaining notes are on the crystal's structure and ground state.", "The crystal lies 32 meV per atom above another structure of this formula, one built by analogy with a form of ScOF, in space group Pbcm.", "Another structure of this formula, a measured one (COD 1008842) in space group P4/nmm, lies 30 meV per atom below the crystal.", "Without spin–orbit coupling, a wide gap in r²SCAN of an oxide of Bi is typically within about 10% of the measured edge of absorption."]}, "run_times": {"this_property": ["r²SCAN single point, 2 runs (6 atoms): 7 s (108 k-points) and 10 s (500 k-points) on 4 vCPUs (Intel Xeon).", "HSE06 single point with band energies (6 atoms, 64 k-points, bands at 4 k-points): 13 s on 16 vCPUs (Intel Xeon).", "r²SCAN+SOC single point with band energies (6 atoms, 108 k-points, with a search for the band edges over many further k-points): 9 s on 16 vCPUs (AMD EPYC).", "r²SCAN+SOC single point with independent-particle optics (6 atoms, 256 k-points, 32,000-point k-mesh for the optics, 96 bands): 5.8 min on 16 vCPUs (AMD EPYC).", "r²SCAN single point with independent-particle optics (6 atoms, 256 k-points, 32,000-point k-mesh for the optics, 48 bands): 50 s on 16 vCPUs (Intel Xeon).", "r²SCAN single point with independent-particle optics (6 atoms, 196 k-points, 48 bands, k·p interpolation between the k-points): 26 s on 4 vCPUs (Intel Xeon).", "Together these used 1.9 vCPU-hours."]}}